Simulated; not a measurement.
{"formula": "C10H17Cl5ORuS2", "space_group": "P-1", "property": "Mössbauer parameters", "of": {"nucleus": "99Ru"}, "method": {"name": "r²SCAN+rVV10", "program": "dft", "known_error": "In our tests its isomer shifts missed 11 measured ones by 0.06 mm/s on average, of a range of 1.9."}, "notes": ["The parameters are for atoms at rest. Velocities are for the γ ray of 89.4 keV. The coupling is eQVzz, for the excited level's tabulated quadrupole moment Q of +231 mb (Stone, IAEA, INDC(NDS)-0833, 2021).", "The isomer shift is against Ru metal, from the density at the nucleus by a straight line that is fitted to the measured shifts of 11 sites. Four of those are complex ions, which we calculated in salts of our own choice. We haven't compared this nucleus's calculated couplings with measured ones.", "Where the asymmetry is near 1, the signs and Vzz's axis say little.", "The remaining notes are on the crystal's structure and ground state.", "In a crystal of molecules, the gap in r²SCAN+rVV10 was typically 35 to 45% narrower than by G₀W₀ in our tests."], "values": {"sites": {"Ru": {"isomer_shift_mm_per_s": -0.31, "quadrupole_coupling_mm_per_s": 0.25, "Vzz_1e21_V_per_m2": 3.24, "asymmetry": 0.89, "Vzz_axis": "at 83° to its shortest bond (to C)"}}}, "structure": {"cell": {"a": 8.663, "b": 9.349, "c": 11.181, "alpha": 74.92, "beta": 84.83, "gamma": 72.86}, "sites": [["Ru", "2i", 0.0737, 0.0667, 0.1139], ["H", "2i", 0.0136, 0.2711, 0.7469], ["H", "2i", 0.0197, 0.3693, 0.8637], ["H", "2i", 0.0503, 0.1349, 0.3771], ["H", "2i", 0.1454, 0.9748, 0.4979], ["H", "2i", 0.1997, 0.451, 0.2646], ["H", "2i", 0.2062, 0.6791, 0.6944], ["H", "2i", 0.2432, 0.2426, 0.4294], ["H", "2i", 0.261, 0.5033, 0.0402], ["H", "2i", 0.2792, 0.6001, 0.2791], ["H", "2i", 0.3209, 0.7444, 0.9288], ["H", "2i", 0.3354, 0.2158, 0.2199], ["H", "2i", 0.372, 0.0591, 0.4963], ["H", "2i", 0.3873, 0.7671, 0.0674], ["H", "2i", 0.4406, 0.4891, 0.1138], ["H", "2i", 0.4745, 0.9576, 0.1826], ["H", "2i", 0.5052, 0.878, 0.3432], ["H", "2i", 0.484, 0.8532, 0.6939], ["C", "2i", 0.0546, 0.6783, 0.1802], ["C", "2i", 0.1642, 0.0512, 0.4096], ["C", "2i", 0.2177, 0.5626, 0.2168], ["C", "2i", 0.2461, 0.1079, 0.0203], ["C", "2i", 0.2717, 0.5983, 0.64], ["C", "2i", 0.2973, 0.1265, 0.4158], ["C", "2i", 0.3053, 0.722, 0.0291], ["C", "2i", 0.3145, 0.5557, 0.0965], ["C", "2i", 0.4001, 0.1268, 0.2974], ["C", "2i", 0.4266, 0.9687, 0.274], ["O", "2i", 0.355, 0.1417, 0.9655], ["S", "2i", 0.0997, 0.8359, 0.0593], ["S", "2i", 0.2281, 0.9346, 0.2951], ["Cl", "2i", 0.0108, 0.3219, 0.147], ["Cl", "2i", 0.1336, 0.5892, 0.5361], ["Cl", "2i", 0.1574, 0.9751, 0.7512], ["Cl", "2i", 0.345, 0.4159, 0.7442], ["Cl", "2i", 0.4326, 0.6647, 0.5593]], "relaxed_in": "r²SCAN+rVV10", "starting_structure": "a measured one from the Crystallography Open Database"}, "ground_state": {"method": "r²SCAN+rVV10", "program": "dft", "energy_above_hull_meV_per_atom": 115, "magnetic_order": "none"}, "notes_on_the_results": {"notes": ["By Löwdin's projections, Ru's d orbitals hold 7.13 electrons, and dxy + dx²−y² − (dxz + dyz)/2 − dz² is −0.06, with z along the axis of Vzz. These counts move charge from anions to cations, so they compare only between sites with like neighbours, and to about 0.03 electron. A positive imbalance makes Vzz more positive, but uneven p orbitals, which aren't counted, often outweigh it."]}, "run_times": {"this_property": ["r²SCAN+rVV10 single point with electric field gradients (72 atoms, 60 k-points): 33 s on 16 vCPUs (AMD EPYC).", "r²SCAN+rVV10 single point (72 atoms, 60 k-points): 2.4 min on 16 vCPUs (Intel Xeon).", "Together these used 46 vCPU-minutes."]}}